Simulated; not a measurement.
{"formula": "LuCo3B2", "space_group": "P6/mmm", "property": "the elastic constants, and the bulk, shear and Young's moduli, in a hybrid", "method": {"name": "small strains in a hybrid, starting from the crystal as relaxed in HSEsol", "program": "dft", "run_in": "HSEsol", "as_run": ["There are no reliable elastic constants in HSEsol. The different strains' stresses disagree too much to give reliable elastic constants."], "in_general": "The crystal is strained slightly along each independent direction, in the hybrid that relaxed it and its own magnetic order. Each cell's atoms are relaxed on a coarse k-mesh, and r²SCAN's change of stress on a fine one corrects for that, except in a magnetic or correlated insulator, or where a strain nearly closes r²SCAN's gap. The moduli are Hill's means at 0 K. The DFT code relaxes the crystal and each strained cell's atoms, and gives the stresses. Our own scripts combine them and fit the constants.", "caveats": ["Those differ slightly, which adds to the error of any difference between the runs, and can by itself fail a check."]}, "caution": "Some of these results are doubtful; see the notes after them.", "structure": {"cell": {"a": 4.961, "c": 2.889}, "sites": [["Lu", "1a", 0, 0, 0], ["Co", "3g", 0.5, 0, 0.5], ["B", "2c", "1/3", "2/3", 0]], "relaxed_in": "HSEsol", "starting_structure": "a measured one from the Crystallography Open Database"}, "values": {"bulk_modulus_in_GPa": null, "shear_modulus_in_GPa": null, "Young's_modulus_in_GPa": null}, "notes_on_the_results": {"notes": ["There are no reliable elastic constants in HSEsol. The different strains' stresses disagree too much to give reliable elastic constants.", "A linear fit to the stresses all the same gives, in GPa, C₁₁ = 383, C₁₂ = 102, C₁₃ = 64.0, C₃₃ = 241, C₄₄ = 161 (atoms relaxed under strains of about 2%, x along a and y in the plane of a and b, averaged over magnetic domains). Hill's mean of those gives a bulk modulus of 158 GPa and a shear modulus of 142 GPa. These numbers may be far off, and don't count as results."], "on_the_method": {"caveats": ["Its ground state is ferrimagnetic by opposed spins, unequal in size or number, on sites that are all alike in the starting structure."]}}, "run_times": {"this_calculation": ["r²SCAN relaxation in a fixed cell for the elastic constants, 14 runs (6 atoms, 4,508 k-points, spin-polarised, 3 steps): 79 s to 6.7 min each on 16 vCPUs, summing to 43 min.", "HSEsol relaxation in a fixed cell for the elastic constants, 7 runs (6 atoms, 225 k-points, spin-polarised): from 3.4 min (3 steps) to 14 min (4 steps) on 16 vCPUs, summing to 51 min.", "r²SCAN single point for the elastic constants, 26 runs (6 atoms, spin-polarised): from 6 s (225 k-points) to 10 s (300 k-points) on 4 vCPUs (AMD EPYC), summing to 3.3 min.", "r²SCAN single point for the elastic constants, 14 runs (6 atoms, 4,508 k-points, spin-polarised): 34 s to 2.9 min each on 16 vCPUs, summing to 21 min.", "HSEsol single point for the elastic constants, 6 runs (6 atoms, 300 k-points, spin-polarised): 4.9 to 12 min each on 16 vCPUs, summing to 45 min.", "Together these used 43 vCPU-hours."]}}